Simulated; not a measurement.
{"material": "amorphous Zr₅₇P₁₈Pt₁₃Ni₁₂", "family": "amorphous metals", "design": {"base": "Zr", "second": "P", "second_percent": 18, "third": "Ni", "third_percent": 12, "fourth": "Pt", "fourth_percent": 13}, "nominal_atomic_percent": {"Ni": 12.0, "P": 18.0, "Pt": 13.0, "Zr": 57.0}, "method": "The learned potential PET-MAD-S 1.6 cooled 6 melts of about 100 atoms (starting temperature 2500 to 2900 K) at 28 to 32 K/ps, with its pressure corrected to DFT's, to 45% of their starting temperature, and then to 300 K in a few ps. r²SCAN then relaxed each glass's atoms and volume at 0 K. So fast a quench leaves more disorder than a real glass has, and the composition may really crystallise or unmix. VASP then calculated the cells in r²SCAN at one k-point, without spin. A cell counts as relaxed if no force is over 0.15 eV/Å. A learned potential proposes how the ions follow a strain, and directions in which it slides are pinned. That can leave one cell's modulus a fifth too high. The moduli are Voigt's averages, an upper bound. Neighbours are counted within the mean of their solid-angle shells (but within 0.4 Å of the sum of their covalent radii for a pair of B or P with B, Si, P or Ge), and their means are over the atoms. The mean bond length averages each kind of bond's median. In the list of neighbours alone, the pairs of Zr with any metal are instead counted up to the first minimum in each pair's radial distribution function, pooled over our metallic glasses: 3.74 Å for Ni–Zr, 3.92 Å for Pt–Zr and 4.18 Å for Zr–Zr. Those minima are broad, and cutoffs that were 0.1 Å shorter would lower the count around Zr by 2%. The longest of those pairs needn't touch. The solid-angle shells leave out a large atom's furthest neighbours, so the mean coordination number is under this list's average of 12.8, and the mean bond length is shorter than it would be over this list's pairs. Counts up to those minima weren't in the check against measurements. The formation energy is from the elements' crystals and molecules, whose runs had their own cutoff and k-meshes, with no correction.", "check_against_measurements": {"summary": "Against measurements on amorphous metals, this method's mean error, and its root-mean-square error in a change, were: density 3% high and 9% (31 cases); Young's modulus 9% low and 17% (58 cases, and 2 with no value). Over amorphous materials of all sorts, they were 1% high and 2% for 50 bond lengths, and 1% high and 13% for 53 coordination numbers. No formation energy or thermal conductivity was compared. Magnetisations were compared almost only for alloys rich in Fe, Co and Ni. The spins start parallel, so a dilute alloy can keep a moment here and really be no ferromagnet, as Co₄₅Y₅₅ did, with 0.12 T.", "properties": {"density": {"bar": "missed, with an error in a change of 9%, against a bar of 5.5% and 80% for predicting no change", "least_change_taken_as_resolved": "10%"}, "Young's modulus": {"bar": "missed, with an error in a change of 17% (20% among films), against a bar of 11% and 81% for predicting no change", "least_change_taken_as_resolved": "22%"}}}, "caution": "Some of these results are doubtful; see the notes after them.", "density_g_per_cm3": {"mean": 7.994, "standard_error": 0.01, "cells": 6}, "youngs_modulus_gpa": null, "mean_coordination": {"mean": 11.62, "standard_error": 0.019, "cells": 6}, "mean_bond_length_angstrom": {"mean": 2.974, "standard_error": 0.004, "cells": 6}, "formation_energy_ev_per_atom": {"mean": -0.839, "standard_error": 0.003, "cells": 6}, "reuss_lower_bound_on_youngs_modulus_gpa": null, "neighbours": {"Ni": {"Ni": {"number": 0.806, "median_distance_angstrom": 2.673}, "P": {"number": 0.944, "median_distance_angstrom": 2.339}, "Pt": {"number": 1.083, "median_distance_angstrom": 2.73}, "Zr": {"number": 7.486, "median_distance_angstrom": 2.795}}, "P": {"Ni": {"number": 0.63, "median_distance_angstrom": 2.339}, "Pt": {"number": 0.435, "median_distance_angstrom": 2.878}, "Zr": {"number": 7.352, "median_distance_angstrom": 2.715}}, "Pt": {"Ni": {"number": 1.0, "median_distance_angstrom": 2.73}, "P": {"number": 0.603, "median_distance_angstrom": 2.878}, "Pt": {"number": 0.846, "median_distance_angstrom": 2.924}, "Zr": {"number": 8.244, "median_distance_angstrom": 2.871}}, "Zr": {"Ni": {"number": 1.576, "median_distance_angstrom": 2.795}, "P": {"number": 2.322, "median_distance_angstrom": 2.715}, "Pt": {"number": 1.88, "median_distance_angstrom": 2.871}, "Zr": {"number": 9.398, "median_distance_angstrom": 3.394}}}, "notes_on_the_results": {"why_null": "Values of youngs_modulus_gpa and reuss_lower_bound_on_youngs_modulus_gpa that aren't known to be sound are left out.", "remarks": ["For P–Pt, over half of the pairs counted lie more than 0.4 Å beyond the sum of their covalent radii, so the figures may take in near contacts as well as bonds."]}, "run_times": ["melt and quench on the learned potential PET-MAD-S 1.6 (with VASP's single points, to correct its pressure), 6 runs (100 atoms): 5,813 to 9,824 s each on 4 vCPUs (AMD EPYC, Intel Xeon).", "r²SCAN relaxation in VASP, 6 runs (100 atoms): 1,128 to 2,621 s each on 16 vCPUs (AMD EPYC, Intel Xeon).", "r²SCAN elastic constants in VASP, 6 runs (100 atoms): 1,864 to 2,736 s each on 16 vCPUs (AMD EPYC)."]}